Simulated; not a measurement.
{"formula": "Na2In2GeS6", "space_group": "Cc", "property": "the band gap in LAK, TASK, mTASK or HLE17, semilocal stand-ins for a hybrid", "method": {"name": "a meta-GGA made for gaps, starting from the crystal as relaxed in r²SCAN+rVV10", "program": "VASP 6.6.1", "settings": {"functional": "TASK"}, "run_in": "TASK", "in_general": "Each meta-GGA is self-consistent on the ground state's structure and magnetic order, without spin–orbit coupling. Against measured gaps, our mean signed errors for s–p semiconductors and for insulators over 4.5 eV were: TASK +0.1 and −0.5 eV, mTASK +0.4 and +0.5, LAK −0.2 and −2.4, HLE17 −0.3 and −1.7, and r²SCAN −0.6 and −2.5. All were low for oxides with empty d shells, and TASK averaged −0.7 in oxides and fluorides. VASP gives the levels, and our own scripts find the band edges. Any check in GPAW calls Libxc through a wrapper of our own for LAK and HLE17, and makes some of its PAW files afresh."}, "structure": {"cell": {"a": 12.164, "b": 7.771, "c": 12.294, "beta": 109.05}, "sites": [["Na", "4a", 0, 0.0754, 0], ["Na", "4a", 0.2203, 0.3023, 0.6684], ["In", "4a", 0.0396, 0.4184, 0.3131], ["In", "4a", 0.3543, 0.0649, 0.0073], ["Ge", "4a", 0.2927, 0.2241, 0.2538], ["S", "4a", 0.02, 0.2758, 0.4832], ["S", "4a", 0.2156, 0.0022, 0.8099], ["S", "4a", 0.2173, 0.2526, 0.0655], ["S", "4a", 0.251, 0.4558, 0.3399], ["S", "4a", 0.4169, 0.1965, 0.626], ["S", "4a", 0.4843, 0.2294, 0.3021]], "relaxed_in": "r²SCAN+rVV10", "starting_structure": "a measured one from the Crystallography Open Database"}, "values": {"band_gap_in_TASK_in_eV": 3.46, "excess_of_the_least_direct_gap_over_the_band_gap_in_TASK_in_eV": 0}, "notes_on_the_results": {"notes": ["Band gap in TASK, by VASP, on the structure that r²SCAN+rVV10 gave: 3.46 eV, direct, at Γ.", "Band gap in r²SCAN+rVV10 itself, by our DFT code in the ground state: 2.71 eV, direct, at Γ."]}, "run_times": {"this_calculation": ["VASP, TASK ground state and band-edge search (22 atoms, 24 k-points): 25 min on 16 vCPUs (Intel Xeon)."]}}